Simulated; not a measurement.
{"material": "amorphous Si₇₁H₂₄B₅ at 1.995 g/cm³", "family": "covalent amorphous films", "design": {"base": "Si", "second": "B", "second_percent": 5, "third": "H", "third_percent": 24, "fourth": null, "fourth_percent": 0, "packing": 90}, "nominal_atomic_percent": {"B": 5.0, "H": 24.0, "Si": 71.0}, "method": "Learned potentials (NEPs) cooled 6 melts of about 119 atoms (starting temperature 2100 to 2500 K) at 4.6 to 80 K/ps, at the design's density. Of several coolings of each, the amorphous one of lowest energy was annealed by the learned potential PET-MAD. The amorphous ones were 6 from NEP89. r²SCAN+rVV10 then relaxed each glass's atoms at 0 K. Springs hindered gas molecules from forming while it was hot, and where there is Si they also hinder any O from bonding to C or H. The density is an input. So fast a quench leaves far more dangling bonds than a real film has, and the composition may really crystallise or unmix. VASP then calculated the cells in r²SCAN+rVV10 at one k-point, without spin. A cell counts as relaxed if no force is over 0.15 eV/Å. A learned potential proposes how the ions follow a strain or a field, and directions in which it slides are pinned. That can leave one cell's modulus a fifth too high. The moduli are Voigt's averages, an upper bound. Neighbours are counted within 0.4 Å of the sum of their covalent radii but not across four-membered rings, and their means are over the atoms other than hydrogen. The mean bond length averages each kind of bond's median, and leaves out bonds to hydrogen. The formation energy is from the elements' crystals and molecules, whose runs had their own cutoff and k-meshes, with no correction. The electrons' responses are plain r²SCAN's. The spectrum is of independent electrons on a finer mesh, with the empty bands raised by HSE06's shift. The index is at 633 nm, from ε∞ in a finite field, with that spectrum's dispersion. A defect's absorption can pull a cell's index below √ε∞.", "check_against_measurements": {"summary": "Against measurements on deposited films, at their measured densities, this method's mean error, and its root-mean-square error in a change, were: Young's modulus 15% high and 31% (9 cases, and 4 with no value); index 31% high and 76% (10 cases, and 7 with no value); dielectric constant κ 4% low and 23% (13 cases, and 1 with no value). Over amorphous materials of all sorts, they were 1% high and 2% for 50 bond lengths, and 1% high and 13% for 53 coordination numbers. The index did no better than predicting no change. No formation energy or thermal conductivity was compared.", "properties": {"Young's modulus": {"bar": "missed, with an error in a change of 31%, against a bar of 22% and 143% for predicting no change", "least_change_taken_as_resolved": "37%"}, "dielectric constant κ": {"bar": "missed, with an error in a change of 23%, against a bar of 15% and 40% for predicting no change", "least_change_taken_as_resolved": "27%"}, "mean bond length": {"bar": "missed, with an error in a change of 2.7% among films, against a bar of 2% and 22% for predicting no change", "least_change_taken_as_resolved": "4%"}, "mean coordination number": {"bar": "missed, with an error in a change of 13% (15% among films), against a bar of 10% and 69% for predicting no change", "least_change_taken_as_resolved": "17%"}}, "failed": {"refractive index": "an error in a change of 76%, against a bar of 3.5% and 18% for predicting no change"}}, "caution": "Some of these results are doubtful; see the notes after them.", "density_g_per_cm3": {"mean": 1.995, "standard_error": 0.0, "cells": 6}, "youngs_modulus_gpa": {"mean": 80.189, "standard_error": 1.576, "cells": 6}, "refractive_index": {"mean": 3.546, "standard_error": 0.046, "cells": 4}, "static_dielectric_constant": {"mean": 14.137, "standard_error": 1.137, "cells": 4}, "mean_coordination": {"mean": 4.02, "standard_error": 0.013, "cells": 6}, "mean_bond_length_angstrom": {"mean": 2.328, "standard_error": 0.003, "cells": 6}, "formation_energy_ev_per_atom": {"mean": 0.219, "standard_error": 0.005, "cells": 6}, "pressure_gpa": {"mean": -0.397, "standard_error": 0.205, "cells": 6}, "reuss_lower_bound_on_youngs_modulus_gpa": 77.648, "neighbours": {"B": {"B": {"number": 0.611, "median_distance_angstrom": 1.796}, "H": {"number": 1.444, "median_distance_angstrom": 1.213}, "Si": {"number": 2.278, "median_distance_angstrom": 2.034}}, "H": {"B": {"number": 0.302, "median_distance_angstrom": 1.213}, "Si": {"number": 0.75, "median_distance_angstrom": 1.494}}, "Si": {"B": {"number": 0.161, "median_distance_angstrom": 2.034}, "H": {"number": 0.254, "median_distance_angstrom": 1.494}, "Si": {"number": 3.583, "median_distance_angstrom": 2.361}}}, "notes_on_the_results": {"known_limit": "A later test found that the cells of amorphous Si₇₁H₂₄B₅ at 1.995 g/cm³ (a packing of 90) have partly unmixed. On average, Si is 93% of the atoms in a cell's richer half and 53% in the other, where a random mix would give about 78% and 64%. The means over the cells may therefore depend on their size, and needn't be a uniform film's. ", "remarks": ["Cell 4's response to a field is kept, but is doubtful. Its gap in r²SCAN is under 0.25 eV on the spectrum's finer mesh, and defect levels often inflate such a cell's ε∞, which here is 13.3.", "Where a cell's gap on that mesh is over 0.25 eV, ε∞ is 10.9, 11.3, 12.1.", "HSE06's highest filled and lowest empty levels at Γ, which may be a defect's, lie 0.83, 0.64, 0.86, 0.48 eV apart in the cells. It puts the six levels on each side of the gap 0.38 eV further apart, on average, than r²SCAN does.", "The cells' own indices are 3.473, 3.459, 3.631, 3.619.", "These cells' mean spectrum absorbs at the index's wavelength (α is about 100,000 cm⁻¹), so that figure is the real part."]}, "run_times": ["melt and quenches on learned NEPs in LAMMPS, and an anneal on PET-MAD-S 1.6, 6 runs (117 to 123 atoms): 2,581 to 3,080 s each on 4 vCPUs (Intel Xeon).", "r²SCAN+rVV10 relaxation in VASP, 6 runs (117 to 123 atoms): 273 to 544 s each on 16 vCPUs (AMD EPYC, Intel Xeon).", "r²SCAN response to a field in VASP, 4 runs (117 to 123 atoms): 831 to 1,766 s each on 16 vCPUs (AMD EPYC, Intel Xeon).", "r²SCAN+rVV10 force constants in VASP, 4 runs (117 to 123 atoms): 357 to 834 s each on 16 vCPUs (AMD EPYC, Intel Xeon).", "r²SCAN+rVV10 elastic constants in VASP, 6 runs (117 to 123 atoms): 661 to 1,071 s each on 16 vCPUs (AMD EPYC, Intel Xeon).", "HSE06 levels in VASP, 4 runs (117 to 123 atoms): 74 to 199 s each on 16 vCPUs (AMD EPYC).", "r²SCAN optical spectrum in VASP, 4 runs (117 to 123 atoms): 269 to 443 s each on 16 vCPUs (AMD EPYC, Intel Xeon)."]}